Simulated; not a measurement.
{"title": "On BaF₂(111), Hacac hands one acac to one Ba atom, and leaves with one of the surface's halogen atoms", "sort": "barrier of a ligand exchange", "process": "A model of a step in thermal atomic layer etching. Materials and reagents are varied systematically, so this pair needn't be a known or workable etch.", "equation": "F* + Hacac → acac* + HF", "notation": "A star marks what is bound to the surface. Each gas is the one written molecule, though some would condense or form dimers, as those of Al and Ga do strongly. acac is acetylacetonate.", "surface": "BaF₂(111). The reacting atom is one of the top Ba atoms, chosen for its low coordination. It starts with 7 F as neighbours, of which no F is terminal. Only paths that hand the ligand to that atom were searched.", "series": [{"series": "On fluorides and fluorinated surfaces, Hacac hands one acac to a metal atom, and leaves with one of the surface's halogen atoms", "what_changes": "the surface", "here": "BaF₂(111)"}, {"series": "On the (111) face of a fluorite difluoride, Hacac hands one acac to a metal atom, and leaves with one of the surface's halogen atoms", "what_changes": "the compound", "here": "BaF₂"}, {"series": "On BaF₂(111), a reagent hands one acac to one Ba atom, and leaves with one of the surface's halogen atoms", "what_changes": "the reagent", "here": "Hacac"}, {"series": "On BaF₂(111), HL hands one L to one Ba atom, and leaves with one of the surface's halogen atoms", "what_changes": "the ligand L", "here": "acac"}], "method": {"slab": "The slab was cut from the crystal, at r²SCAN+rVV10's lattice, as a stoichiometric and nonpolar one whose ending the learned potential PET-MAD chose. Both its sides were relaxed in r²SCAN+rVV10 before its lowest atoms were held. For this record DFT relaxed all but the 18 held atoms of the slab's 81 (Ba₂₇F₅₄), in a periodic cell of 13.07 by 13.07 Å at 60° (1.48 nm²) that is 27.5 Å high.", "dft": "Plane-wave PAW DFT, with a cutoff of 570 eV (around which the plane waves fade out), the Γ point alone, Gaussian smearing of 0.02 eV and a dipole correction. Each gas is one molecule in a box, at the same cutoff. Structures were converged on r²SCAN+rVV10's own forces, to 0.03 eV/Å unless a doubt says otherwise, by our optimiser, in which a learned potential only chooses the next point. Each energy is then a single point with a search for lower electronic states, magnetic ones included. The values in HSE06-D3(BJ), rev-vdW-DF2, RPBE and ωB97M-V are such single points on r²SCAN+rVV10's structures, and not those methods' own minima or saddles. RPBE has no dispersion term, so can put a state that dispersion binds, as it does a large adsorbed molecule, far too high.", "search": "Paths were searched with the potential PET-MAD (PET-MAD-S 1.6, learned from r²SCAN without spin), with D3(BJ) added. From 32 choices of reacting atoms it relaxed 282 poses with the bonds half made, tried to climb from 43 of them to saddles, and drove the bonds from 52 other starts, and found 8 paths, repeats included. The choices were of these sorts: H goes to a bridging F of the same Ba atom; H goes to a bridging F that isn't bonded to that Ba atom. 3 of the lowest paths were then tried in DFT. The record gives one that runs downhill from the gas if there is one, and otherwise the lowest, preferring those without side reactions. Each saddle has a negative curvature in DFT, and was followed down on both sides. A lower path, or another reaction altogether, may exist. Any barrier between the gas and the path's start wasn't searched for in DFT. Where a path's products lie above its saddle, it was ranked mostly by their energy in the potential. The potential also searched for deeper bound states, from about 30 starts in which the ligand had already passed. In r²SCAN+rVV10, none had a rise to the products over 0.1 eV above the path's largest.", "zero_point_terms": "They are harmonic, from the vibrations of 19 atoms at and around the reacting bonds, with all the others held.", "warnings": "The optimiser's points go through the program's interface for dynamics, which can warn of a trajectory's energy whenever the search jumps to an unrelated structure. A real change of electronic state at a given structure shows against its single point, and is then listed as a doubt."}, "known_errors": ["This sort missed our check against the temperatures at which chlorosilanes begin to exchange Cl for F on fluoride powders, which tests only an order. Over 14 cases, the path's highest point over the free reagent in r²SCAN+rVV10 put 16 of 22 like pairs (73%) in the measured order, where the mark was 75% and chance gives 50%. No other reagent or sort of surface was tested. Si(CH₃)₄, which doesn't react, lay above SiCl₄ on 5 of the 5 fluorides that have both values, where the mark was 5 of 6. No single step's measured barrier was found.", "A search with twice the effort and another seed led DFT to a highest saddle or a product over 0.1 eV lower in 8 of 28 repeated cases (by up to 1.19 eV), and to another sort of outcome in 3. On bare oxides alone, it found a lower one in 4 of 7. A finer k-mesh changed 14 cases' energies by 0.003 eV on average (0.4% of their mean size), and by at most 0.01.", "Molecules and crystals passed our check of the changes between like cases, against measured or tabulated enthalpies, which include the vibrations that these energies lack. r²SCAN+rVV10's mean errors, with their shares of the enthalpies' mean size, were 0.17 eV (5%) for 19 sublimations of halides, 0.10 eV (9%) for 13 gaseous dimers and adducts, 0.31 eV (33%) for 9 gas reactions that each exchange two to four F for Cl (half of it from InF₃ alone) and 0.33 eV (35%) for 4 reactions that form gaseous acetylacetonates. In the first two groups its values mostly lie above the enthalpies. On r²SCAN+rVV10's structures the four shares were 4, 8, 50 and 52% in HSE06-D3(BJ); 11, 10, 39 and 46% in rev-vdW-DF2; 43, 42, 41 and 53% in RPBE; 4, 5, 35 and 24% in ωB97M-V.", "Energies are electronic ones, extrapolated to no smearing, with no zero-point, thermal or entropy terms and no spin–orbit coupling. They hold for this slab and coverage, and the slab's size wasn't varied for this case."], "doubts": ["Some of these results are doubtful; see the notes after them."], "reacting_bonds": {"site_and_mechanism": "H goes to a bridging F of the same Ba atom", "bonds_to_form": ["O89–Ba26", "H82–F66"], "bonds_to_break": ["H82–O89"], "bonds_free_to_break_or_stay": ["F66–Ba22", "F66–Ba25", "F66–Ba26"]}, "outcome": "One saddle was found on the path. The step's largest rise is from the adsorbed complex to the products apart.", "values": [{"quantity": "barrier", "definition": "The energy of the saddle less that of the adsorbed complex. The path itself starts 0.16 eV above the latter, and no barrier between those two was calculated.", "eV": {"r²SCAN+rVV10": 0.78, "HSE06-D3(BJ)": 0.84, "rev-vdW-DF2": 0.85, "RPBE": 0.94, "ωB97M-V": 0.79}, "agreement": "The slab's 4 methods with dispersion span 0.07 eV, or 9% of r²SCAN+rVV10's value.", "zero_point_term_to_add_eV": {"r²SCAN+rVV10": -0.06}}, {"quantity": "saddle's energy from the gas", "definition": "The energy of the saddle less that of the reactants apart. It's negative where the saddle lies below the gas's level.", "eV": {"r²SCAN+rVV10": -0.07, "HSE06-D3(BJ)": -0.06, "rev-vdW-DF2": 0.15, "RPBE": 1.01, "ωB97M-V": -0.1}, "agreement": "The slab's 4 methods with dispersion disagree on the sign, and span 0.25 eV. RPBE, without dispersion, has the opposite sign to r²SCAN+rVV10.", "zero_point_term_to_add_eV": {"r²SCAN+rVV10": -0.01}}, {"quantity": "reverse barrier", "definition": "The energy of the saddle less that of the path's end.", "eV": {"r²SCAN+rVV10": 0.47, "HSE06-D3(BJ)": 0.51, "rev-vdW-DF2": 0.48, "RPBE": 0.46, "ωB97M-V": 0.45}, "agreement": "The slab's 4 methods with dispersion span 0.06 eV, or 13% of r²SCAN+rVV10's value.", "zero_point_term_to_add_eV": {"r²SCAN+rVV10": -0.03}}, {"quantity": "largest rise", "definition": "Each method's own largest rise from one state to a later one, between the reactants and the products, among the states that it calculated. In r²SCAN+rVV10 it's from the adsorbed complex to the products apart.", "eV": {"r²SCAN+rVV10": 1.11, "HSE06-D3(BJ)": 1.1, "rev-vdW-DF2": 1.09, "RPBE": 1.03, "ωB97M-V": 1.04}, "agreement": "The slab's 4 methods with dispersion span 0.07 eV, or 6% of r²SCAN+rVV10's value.", "zero_point_term_to_add_eV": {"r²SCAN+rVV10": -0.11}}, {"quantity": "adsorption energy", "definition": "The energy of the adsorbed complex less that of the reactants apart. It's negative where the gas binds, before it reacts. Only places near the reacting sites were searched.", "eV": {"r²SCAN+rVV10": -0.85, "HSE06-D3(BJ)": -0.91, "rev-vdW-DF2": -0.7, "RPBE": 0.07, "ωB97M-V": -0.88}, "agreement": "The slab's 4 methods with dispersion agree on the sign, and span 0.21 eV, or 25% of r²SCAN+rVV10's value. RPBE, without dispersion, has the opposite sign to r²SCAN+rVV10.", "zero_point_term_to_add_eV": {"r²SCAN+rVV10": 0.05}}, {"quantity": "reaction energy", "definition": "The energy of the products apart less that of the reactants apart. It's negative where the step releases energy. The surface after was relaxed from this path's end, and may not be in its lowest form.", "eV": {"r²SCAN+rVV10": 0.26, "HSE06-D3(BJ)": 0.19, "rev-vdW-DF2": 0.39, "RPBE": 1.03, "ωB97M-V": 0.16}, "agreement": "The slab's 4 methods with dispersion agree on the sign, and span 0.23 eV, or 88% of r²SCAN+rVV10's value. RPBE, without dispersion, has the same sign as r²SCAN+rVV10.", "zero_point_term_to_add_eV": {"r²SCAN+rVV10": -0.06}}, {"quantity": "reaction energy before anything leaves", "definition": "The energy of the path's end less that of the reactants apart.", "eV": {"r²SCAN+rVV10": -0.54, "HSE06-D3(BJ)": -0.57, "rev-vdW-DF2": -0.34, "RPBE": 0.56, "ωB97M-V": -0.55}, "agreement": "The slab's 4 methods with dispersion agree on the sign, and span 0.23 eV, or 43% of r²SCAN+rVV10's value. RPBE, without dispersion, has the opposite sign to r²SCAN+rVV10.", "zero_point_term_to_add_eV": {"r²SCAN+rVV10": 0.01}}, {"quantity": "desorption energy of what leaves", "definition": "The energy of the products apart less that of the path's end. It includes the surface's relaxation afterwards, and no barrier to it was searched for.", "eV": {"r²SCAN+rVV10": 0.8, "HSE06-D3(BJ)": 0.76, "rev-vdW-DF2": 0.72, "RPBE": 0.48, "ωB97M-V": 0.71}, "agreement": "The slab's 4 methods with dispersion agree on the sign, and span 0.09 eV, or 11% of r²SCAN+rVV10's value. RPBE, without dispersion, has the same sign as r²SCAN+rVV10.", "zero_point_term_to_add_eV": {"r²SCAN+rVV10": -0.08}}], "rate_constants": {"about": "log₁₀ of rates in s⁻¹ over one saddle at one site, by harmonic transition-state theory. Each takes its method's energies, and r²SCAN+rVV10's quantum vibrations of the atoms that the zero-point terms cover, with those under 50 cm⁻¹ raised to that. The spread is that of the methods with dispersion. It isn't the whole error, since tunnelling, other paths, anharmonic motion and the other atoms' entropy are left out. None is given where a barrier is too low for the theory, or from a molecule that the method binds by under 3kT. They haven't been checked against measurements, and aren't rates of growth or etching.", "tables": [{"of": "From the gas over the saddle. It's for a free site and an ideal gas at 1 Torr, and holds while adsorbed molecules mostly desorb again. None is given where they would mostly fill the site. The products lie above this saddle, so the whole step can be far slower.", "rates": [{"celsius": 150, "log10_per_second": {"r²SCAN+rVV10": 0.9, "HSE06-D3(BJ)": 0.8, "rev-vdW-DF2": -1.7, "RPBE": -12.0, "ωB97M-V": 1.2}, "spread_in_decades": 2.9}, {"celsius": 250, "log10_per_second": {"r²SCAN+rVV10": 0.9, "HSE06-D3(BJ)": 0.8, "rev-vdW-DF2": -1.2, "RPBE": -9.5, "ωB97M-V": 1.2}, "spread_in_decades": 2.4}, {"celsius": 350, "log10_per_second": {"r²SCAN+rVV10": 1.0, "HSE06-D3(BJ)": 0.9, "rev-vdW-DF2": -0.8, "RPBE": -7.8, "ωB97M-V": 1.2}, "spread_in_decades": 2.0}]}, {"of": "From the adsorbed complex over the saddle. The molecule can desorb instead, so this doesn't rank gases by how readily they react. The products lie above this saddle, so the whole step can be far slower.", "rates": [{"celsius": 150, "log10_per_second": {"r²SCAN+rVV10": 4.4, "HSE06-D3(BJ)": 3.7, "rev-vdW-DF2": 3.6, "RPBE": null, "ωB97M-V": 4.4}, "spread_in_decades": 0.8}, {"celsius": 250, "log10_per_second": {"r²SCAN+rVV10": 6.2, "HSE06-D3(BJ)": 5.6, "rev-vdW-DF2": 5.5, "RPBE": null, "ωB97M-V": 6.1}, "spread_in_decades": 0.7}, {"celsius": 350, "log10_per_second": {"r²SCAN+rVV10": 7.4, "HSE06-D3(BJ)": 6.9, "rev-vdW-DF2": 6.8, "RPBE": null, "ωB97M-V": 7.3}, "spread_in_decades": 0.6}]}, {"of": "Backwards from the path's end over the saddle. The molecule can desorb instead, so this doesn't rank gases by how readily they react.", "rates": [{"celsius": 150, "log10_per_second": {"r²SCAN+rVV10": 7.8, "HSE06-D3(BJ)": 7.4, "rev-vdW-DF2": 7.7, "RPBE": 8.0, "ωB97M-V": 8.1}, "spread_in_decades": 0.7}, {"celsius": 250, "log10_per_second": {"r²SCAN+rVV10": 9.0, "HSE06-D3(BJ)": 8.6, "rev-vdW-DF2": 8.9, "RPBE": 9.1, "ωB97M-V": 9.1}, "spread_in_decades": 0.5}, {"celsius": 350, "log10_per_second": {"r²SCAN+rVV10": 9.7, "HSE06-D3(BJ)": 9.4, "rev-vdW-DF2": 9.6, "RPBE": 9.9, "ωB97M-V": 9.9}, "spread_in_decades": 0.5}]}]}, "states": {"about": "All of these are r²SCAN+rVV10's, unless a key names another method. An atom's number is its place in the cell, and a bonded neighbour is any atom within about 1.3 times the sum of the covalent radii, which at a saddle can be a mere contact. Energies count from the surface before the step, with any arriving gas far away. An imaginary wavenumber is from DFT's curvature along a direction that the optimiser's model gave, so its size is a lower limit. Stiff vibrations are the harmonic ones above 1300 cm⁻¹, of the atoms around the reacting bonds alone. A slab's gap and edges are those of the whole thin slab at its k-points, surface states and underside included, so they aren't the material's own. Where a molecule has no bound empty level, its LUMO is a state of its box. The dipole is the whole cell's, and is positive where its positive end is on top.", "in_order": [{"state": "the surface before the step", "is": "a minimum", "lengths_Å": {"F66–Ba22": 2.64, "F66–Ba25": 2.64, "F66–Ba26": 2.64}, "bonded_neighbours_Å": {"Ba22": "F29 2.63, F68 2.64, F70 2.64, F66 2.64, F53 2.67, F37 2.67, F44 2.67", "Ba25": "F62 2.63, F65 2.64, F66 2.64, F69 2.64, F44 2.67, F57 2.67, F59 2.67", "Ba26": "F46 2.64, F64 2.64, F66 2.64, F72 2.64, F37 2.67, F51 2.67, F59 2.68", "F66": "Ba26 2.64, Ba25 2.64, Ba22 2.64"}, "bader_charges_e": {"Ba22": 1.72, "Ba25": 1.72, "Ba26": 1.72, "F66": -0.86}, "gap_eV": {"r²SCAN+rVV10": 6.94, "HSE06-D3(BJ)": 7.97}, "band_edges_from_the_vacuum_eV": {"r²SCAN+rVV10": {"highest_filled": -7.68, "lowest_empty": -0.74}, "HSE06-D3(BJ)": {"highest_filled": -8.71, "lowest_empty": -0.74}}, "dipole_e_Å": 0.0}, {"state": "the arriving gas", "is": "a molecule of C₅H₈O₂", "lengths_Å": {"H82–O89": 1.03}, "bonded_neighbours_Å": {"H82": "O89 1.03", "O89": "H82 1.03, C87 1.31"}, "bader_charges_e": {"H82": 0.64, "O89": -1.2}, "homo_lumo_gap_eV": {"r²SCAN+rVV10": 4.08, "HSE06-D3(BJ)": 4.96}}, {"state": "the adsorbed complex", "is": "a minimum off the path, the lowest that was found with the gas whole, which may lie at another site", "energy_eV": -0.85, "lengths_Å": {"H82–O89": 1.01, "O83–Ba26": 2.83, "O89–Ba22": 3.06}, "bonded_neighbours_Å": {"Ba22": "F66 2.63, F70 2.64, F29 2.66, F68 2.67, F37 2.68, F44 2.68, F53 2.69, O89 3.06", "Ba26": "F72 2.65, F66 2.66, F46 2.68, F59 2.69, F51 2.69, F64 2.69, F37 2.70, O83 2.83", "H82": "O89 1.01", "O83": "C84 1.25, Ba26 2.83", "O89": "H82 1.01, C87 1.32, Ba22 3.06"}, "bader_charges_e": {"Ba22": 1.72, "Ba26": 1.72, "H82": 0.66, "O83": -1.23, "O89": -1.22, "sum over the atoms from the gas": 0.0}, "gap_eV": {"r²SCAN+rVV10": 4.1, "HSE06-D3(BJ)": 4.99}, "dipole_e_Å": 0.36, "other_bonds_since_the_reactants": "Ba22–O89 and Ba26–O83 formed"}, {"state": "the path's start", "is": "a minimum", "energy_eV": -0.69, "lengths_Å": {"O89–Ba26": 3.18, "H82–F66": 2.11, "H82–O89": 1.01, "F66–Ba22": 2.55, "F66–Ba25": 2.6, "F66–Ba26": 2.64}, "other_bonds_since_the_reactants": "Ba25–O83 formed"}, {"state": "the saddle", "is": "a saddle", "energy_eV": -0.07, "lengths_Å": {"O89–Ba26": 3.53, "H82–F66": 0.93, "H82–O89": 2.25, "F66–Ba22": 4.08, "F66–Ba25": 3.87, "F66–Ba26": 6.4}, "angles_deg": {"H82–O89–Ba26": 167, "F66–Ba26–O89": 6, "O89–H82–F66": 129, "Ba22–F66–H82": 15, "Ba25–F66–H82": 75, "Ba26–F66–H82": 42}, "imaginary_wavenumber_per_cm": 450, "bonded_neighbours_Å": {"Ba22": "F53 2.57, F29 2.58, F70 2.59, F68 2.61, F37 2.62, F44 2.64, O89 2.73", "Ba25": "F69 2.61, F65 2.62, F59 2.70, F62 2.71, F57 2.71, F44 2.71, O83 2.86, O89 2.99", "Ba26": "F72 2.61, F51 2.62, F64 2.63, F59 2.64, F46 2.66, F37 2.67, O83 3.02, C84 3.34", "F66": "H82 0.93, Ba21 2.96", "H82": "F66 0.93", "O89": "C87 1.28, Ba22 2.73, Ba25 2.99"}, "bader_charges_e": {"Ba22": 1.69, "Ba25": 1.72, "Ba26": 1.7, "F66": -0.75, "H82": 0.73, "O89": -1.29}, "gap_eV": {"r²SCAN+rVV10": 3.81, "HSE06-D3(BJ)": 4.65}, "dipole_e_Å": 0.05, "other_bonds_since_the_reactants": "Ba19–O83, Ba21–F66, Ba25–O83, Ba26–O83 and Ba26–C84 formed"}, {"state": "the path's end", "is": "a minimum", "energy_eV": -0.54, "lengths_Å": {"O89–Ba26": 2.97, "H82–F66": 0.99, "H82–O89": 3.96, "F66–Ba22": 4.13, "F66–Ba25": 4.69, "F66–Ba26": 7.02}, "bonded_neighbours_Å": {"Ba22": "F29 2.59, F53 2.60, F68 2.60, F37 2.62, F44 2.63, F70 2.67, O89 2.75", "Ba25": "F69 2.59, F65 2.63, F59 2.67, F62 2.69, F57 2.71, F44 2.76, O89 2.93, O83 2.94", "Ba26": "F72 2.61, F64 2.64, F59 2.65, F51 2.65, F46 2.67, F37 2.69, O89 2.97, O83 3.11, C87 3.39, C84 3.40", "F66": "H82 0.99, Ba21 2.82", "H82": "F66 0.99, Ba21 2.79", "O89": "C87 1.28, Ba22 2.75, Ba25 2.93, Ba26 2.97"}, "bader_charges_e": {"Ba22": 1.7, "Ba25": 1.72, "Ba26": 1.7, "F66": -0.8, "H82": 0.73, "O89": -1.29}, "gap_eV": {"r²SCAN+rVV10": 3.77, "HSE06-D3(BJ)": 4.64}, "dipole_e_Å": -0.05, "other_bonds_since_the_reactants": "Ba19–O83, Ba21–F66, Ba21–H82, Ba22–O89, Ba25–O83, Ba25–O89, Ba26–O83, Ba26–C84 and 1 more formed"}, {"state": "the surface after the step", "is": "a minimum", "lengths_Å": {"O89–Ba26": 3.01}, "bonded_neighbours_Å": {"Ba22": "F53 2.60, F29 2.60, F70 2.61, F68 2.63, F44 2.64, F37 2.66, O89 2.76", "Ba25": "F69 2.59, F65 2.66, F59 2.67, F57 2.69, F62 2.69, F44 2.71, O89 2.94, O83 2.94", "Ba26": "F72 2.61, F51 2.64, F64 2.64, F59 2.65, F46 2.66, F37 2.69, O89 3.01, O83 3.14, C87 3.38, C84 3.40", "O89": "C87 1.28, Ba22 2.76, Ba25 2.94, Ba26 3.01"}, "bader_charges_e": {"Ba22": 1.7, "Ba25": 1.72, "Ba26": 1.7, "O89": -1.29}, "gap_eV": {"r²SCAN+rVV10": 3.77, "HSE06-D3(BJ)": 4.66}, "band_edges_from_the_vacuum_eV": {"r²SCAN+rVV10": {"highest_filled": -5.53, "lowest_empty": -1.76}, "HSE06-D3(BJ)": {"highest_filled": -6.03, "lowest_empty": -1.37}}, "dipole_e_Å": 0.17, "other_bonds_since_the_reactants": "Ba19–O83, Ba22–O89, Ba25–O83, Ba25–O89, Ba26–O83, Ba26–C84 and Ba26–C87 formed"}, {"state": "the leaving gas", "is": "a molecule of HF", "lengths_Å": {"H82–F66": 0.92}, "stiff_vibrations_per_cm": [4091], "bonded_neighbours_Å": {"F66": "H82 0.92", "H82": "F66 0.92"}, "bader_charges_e": {"F66": -0.72, "H82": 0.72}, "homo_lumo_gap_eV": {"r²SCAN+rVV10": 9.74, "HSE06-D3(BJ)": 10.74}}]}, "structures": {"about": "Positions in Å of the reacting groups and the atoms that hold them, with the vacuum along +z. The minima and saddles are r²SCAN+rVV10's. The slab is periodic in its plane, so two bonded atoms may be printed a cell apart.", "the path's start": "Ba19 19.62 3.76 13.87; Ba21 10.90 3.77 13.90; Ba22 13.03 7.57 13.86; Ba25 15.29 3.78 13.98; Ba26 17.42 7.55 13.89; F29 13.06 7.55 11.24; F37 15.26 8.84 12.98; F44 13.05 5.01 13.00; F46 17.43 7.55 11.26; F51 19.60 8.80 13.00; F53 10.86 8.81 12.97; F57 15.26 1.26 13.01; F59 17.45 5.03 13.00; F62 15.26 3.77 11.29; F64 17.46 10.07 14.78; F65 13.07 2.50 14.74; F66 15.16 6.33 14.50; F68 13.06 10.07 14.69; F69 17.48 2.46 14.71; F70 10.87 6.29 14.71; F72 19.62 6.27 14.73; H82 15.96 6.64 16.43; O83 16.70 5.15 16.41; C84 17.74 5.37 17.07; C85 18.72 4.27 17.30; C86 18.00 6.66 17.64; C87 17.15 7.71 17.45; C88 17.38 9.09 17.95; O89 16.03 7.59 16.74; H90 18.41 3.38 16.75; H91 18.77 4.03 18.37; H92 19.72 4.59 17.01; H93 18.91 6.83 18.20; H94 17.46 9.76 17.08; H95 18.29 9.15 18.54; H96 16.53 9.42 18.54", "the saddle": "Ba19 19.53 3.80 13.97; Ba21 10.91 3.75 13.96; Ba22 12.98 7.64 13.75; Ba25 15.28 3.76 14.00; Ba26 17.50 7.53 13.93; F29 13.06 7.57 11.17; F37 15.27 8.70 13.05; F44 13.13 5.10 13.03; F46 17.44 7.56 11.27; F51 19.60 8.77 12.99; F53 10.85 8.82 12.92; F57 15.26 1.25 12.99; F59 17.37 5.09 12.93; F62 15.25 3.77 11.29; F64 17.43 10.04 14.69; F65 13.10 2.45 14.58; F66 12.36 4.60 16.40; F68 13.07 10.07 14.70; F69 17.43 2.41 14.61; F70 10.97 6.34 14.74; F72 19.70 6.35 14.71; H82 12.58 5.42 15.99; O83 17.18 5.08 15.68; C84 17.23 5.74 16.74; C85 18.44 5.55 17.62; C86 16.23 6.67 17.15; C87 14.99 6.85 16.54; C88 14.02 7.81 17.18; O89 14.59 6.26 15.47; H90 18.50 4.50 17.91; H91 18.43 6.17 18.51; H92 19.33 5.78 17.02; H93 16.41 7.21 18.06; H94 13.82 8.66 16.50; H95 14.38 8.21 18.12; H96 13.06 7.31 17.35", "the path's end": "Ba19 19.54 3.80 13.97; Ba21 10.91 3.69 13.95; Ba22 13.02 7.61 13.80; Ba25 15.32 3.76 13.99; Ba26 17.48 7.52 13.94; F29 13.07 7.56 11.21; F37 15.26 8.73 13.02; F44 13.08 5.09 13.06; F46 17.43 7.56 11.27; F51 19.58 8.80 12.98; F53 10.88 8.78 12.93; F57 15.25 1.25 12.98; F59 17.38 5.08 12.91; F62 15.24 3.78 11.30; F64 17.42 10.04 14.69; F65 13.12 2.48 14.64; F66 11.48 4.86 16.46; F68 13.07 10.05 14.70; F69 17.43 2.38 14.57; F70 10.87 6.50 14.92; F72 19.70 6.36 14.67; H82 11.22 5.65 15.92; O83 17.40 4.94 15.68; C84 17.44 5.60 16.75; C85 18.63 5.41 17.65; C86 16.43 6.52 17.14; C87 15.27 6.80 16.42; C88 14.20 7.66 17.06; O89 15.04 6.40 15.22; H90 18.75 4.34 17.86; H91 18.56 5.96 18.59; H92 19.51 5.74 17.10; H93 16.52 6.98 18.12; H94 14.03 8.57 16.48; H95 14.45 7.94 18.08; H96 13.27 7.09 17.08"}, "notes_on_the_results": {"doubts": ["Another proposed path, which might be lower, came to nothing in DFT. It reacted in another way first."]}, "run_times": ["search for a molecule's low forms with the learned potential OrbMol-v2, 2 runs (2 to 15 atoms): 16 to 105 s each on 8 vCPUs (AMD EPYC).", "search for the step's paths with the learned potential PET-MAD and D3(BJ) (96 atoms): 10,407 s on 16 vCPUs (AMD EPYC).", "r²SCAN+rVV10 relaxation, with the learned potential PET-MAD choosing the steps, 10 runs (81 to 96 atoms): 27 to 207 s each on 16 vCPUs (AMD EPYC, AMD EPYC 9755, Intel Xeon).", "r²SCAN+rVV10 single point, with a search for lower electronic states, 13 runs (81 to 96 atoms): 45 to 221 s each on 16 vCPUs (AMD EPYC, AMD EPYC 9755, Intel Xeon, Intel Xeon 6975P-C).", "r²SCAN+rVV10 relaxation of a molecule in the DFT code, with the learned potential PET-MAD choosing the steps, 3 runs (2 to 15 atoms): 15 to 29 s each on 8 vCPUs (AMD EPYC, AMD EPYC 9755).", "r²SCAN+rVV10 single point of a molecule in the DFT code, with a search for lower electronic states, 5 runs (2 to 15 atoms): 14 to 48 s each on 8 vCPUs (AMD EPYC, AMD EPYC 9755).", "r²SCAN+rVV10 search for saddles and their ends in the DFT code, with the learned potential PET-MAD choosing the steps (96 atoms): 2,260 s on 16 vCPUs (AMD EPYC).", "rev-vdW-DF2 single point of a molecule in the DFT code, with a search for lower electronic states, 4 runs (2 to 15 atoms): 18 to 31 s each on 8 vCPUs (AMD EPYC, AMD EPYC 9755).", "RPBE single point of a molecule in the DFT code, with a search for lower electronic states, 4 runs (2 to 15 atoms): 7 to 18 s each on 8 vCPUs (AMD EPYC, AMD EPYC 9755).", "HSE06-D3(BJ) single point of a molecule in the DFT code, with a search for lower electronic states, 3 runs (2 to 15 atoms): 12 to 35 s each on 8 vCPUs (AMD EPYC, AMD EPYC 9755).", "ωB97M-V single point of a molecule in the DFT code, with a search for lower electronic states, 3 runs (2 to 15 atoms): 48 to 111 s each on 8 vCPUs (AMD EPYC, AMD EPYC 9755).", "rev-vdW-DF2 single point, with a search for lower electronic states, 2 runs (81 to 94 atoms): 31 to 52 s each on 16 vCPUs (AMD EPYC).", "RPBE single point, with a search for lower electronic states, 2 runs (81 to 94 atoms): 23 to 102 s each on 16 vCPUs (AMD EPYC, Intel Xeon).", "HSE06-D3(BJ) single point, with a search for lower electronic states (81 atoms): 14 s on one H200.", "ωB97M-V single point, with a search for lower electronic states (81 atoms): 29 s on one H200.", "rev-vdW-DF2 single points on 4 structures in the DFT code, with a search for lower electronic states (96 atoms): 182 s on 16 vCPUs (AMD EPYC).", "RPBE single points on 4 structures in the DFT code, with a search for lower electronic states (96 atoms): 201 s on 16 vCPUs (Intel Xeon).", "HSE06-D3(BJ) single points on 4 structures in the DFT code, with a search for lower electronic states (96 atoms): 61 s on one H100.", "ωB97M-V single points on 4 structures in the DFT code, with a search for lower electronic states (96 atoms): 139 s on one H100.", "r²SCAN+rVV10 force constants by finite differences in the DFT code, 5 runs (81 to 96 atoms): 281 to 1,823 s each on 16 vCPUs (AMD EPYC, AMD EPYC 9755, Intel Xeon).", "r²SCAN+rVV10 force constants by finite differences in the DFT code, 2 runs (2 to 15 atoms): 55 to 389 s each on 8 vCPUs (AMD EPYC, AMD EPYC 9755).", "search for bound states with the learned potential PET-MAD and D3(BJ) (96 atoms): 265 s on 16 vCPUs (AMD EPYC).", "search for low forms with the learned potential PET-MAD and D3(BJ) (94 atoms): 1,557 s on 16 vCPUs (AMD EPYC).", "HSE06-D3(BJ) single point, with a search for lower electronic states (94 atoms): 972 s on 16 vCPUs (Intel Xeon).", "ωB97M-V single point, with a search for lower electronic states (94 atoms): 995 s on 16 vCPUs (AMD EPYC).", "r²SCAN+rVV10 relaxation of a molecule in the DFT code, with the learned potential OrbMol-v2 choosing the steps, 2 runs (2 to 15 atoms): 12 to 28 s each on 16 vCPUs (AMD EPYC).", "HSE06-D3(BJ) single point of a molecule in the DFT code, with a search for lower electronic states (15 atoms): 13 s on one H200.", "ωB97M-V single point of a molecule in the DFT code, with a search for lower electronic states (15 atoms): 21 s on one H200."]}